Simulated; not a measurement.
{"formula": "Pd3HgH", "space_group": "Pm-3m", "property": "optical response and colour of a metal", "method": {"name": "r²SCAN", "program": "dft", "known_error": "In our tests on 21 metals, its reflectance near 633 nm missed the measured one by 4 percentage points in the median, but by 19 to 28 in copper, TiN and AuAl₂, and in an earlier test by 38 in VN."}, "notes": ["The spectrum is that of independent particles, without local fields or spin–orbit coupling. The free electrons' damping isn't calculated, but taken as 0.1 eV. The transitions between bands are smeared by 0.1 eV, and their lifetimes, which would smooth peaks and dips, are left out.", "A reflectance is a flat surface's at normal incidence, and the colour is that of its mirror reflection in daylight. They and ε are means over polarisations. The film is free-standing and has that mean ε, and the sunlight is AM1.5G. The sphere is far smaller than the wavelength, and a value for a range is a mean over photon energy.", "The lowest plasmon is taken as the first energy at which ε₁ rises through zero with an ε₂ under 2, or under 5 if that zero is sharp."], "structure": {"cell": {"a": 4.058}, "sites": [["Pd", "3c", 0, 0.5, 0.5], ["Hg", "1a", 0, 0, 0], ["H", "1b", 0.5, 0.5, 0.5]], "relaxed_in": "r²SCAN", "starting_structure": "a calculated one, made by putting other elements into a structure from the Materials Project or the Crystallography Open Database and relaxing it with the learned potential PET-OMat"}, "values": {"unscreened_plasma_energy_of_free_electrons_eV": 5.31, "lowest_plasmon_eV": null, "interband_onset_eV": null, "reflectance_percent": {"450 nm": 51, "550 nm": 54, "633 nm": 59, "650 nm": 59}, "permittivity_at_633_nm": {"ε1": -4.9, "ε2": 20}, "interband_ε2": {"0.5 eV": 23, "0.75 eV": 16, "1 eV": 18, "1.25 eV": 21, "1.5 eV": 24, "2 eV": 18, "3 eV": 10, "5 eV": 4.3}, "plasmonic_quality_−ε1/ε2_at_633_nm": 0.25, "colour_CIELAB": {"L*": 79, "a*": 1, "b*": 3, "C*": 3}, "sunlight_absorbed_by_an_opaque_piece_percent": 41, "daylight_through_a_10_nm_film_percent": 26, "absorption_of_a_small_sphere_in_water_um2_per_um3": {"400 to 700 nm": 19, "700 to 1350 nm": 6.1}, "mean_interband_ε2_from_800_to_2500_nm": 20}, "ground_state": {"method": "r²SCAN", "program": "dft", "energy_above_hull_meV_per_atom": 0, "magnetic_order": "none"}, "notes_on_the_results": {"notes": ["The mean ε₁ first rises through zero at 1.17 eV, but with an ε₂ of 22 that is too damped to count as a plasmon. The mean ε has no plasmon up to 24 eV.", "Up to 8 eV, the mean ε₂ of the transitions between bands has a local peak of 25 at 1.4 eV. It is already over 1 at 0.3 eV, the lowest energy that is looked at, so no onset is given.", "Between 0.5 and 5 eV, a small sphere of it in water absorbs with its most prominent peak at 4.30 eV, where its cross-section for each volume is 89 μm² per μm³ and ε is −2.1 + 4.7i. The sphere's plasmon needs ε₁ near −3.5 and a small ε₂."]}, "run_times": {"this_property": ["r²SCAN single point with independent-particle optics (5 atoms, 864 k-points, 75 bands, k·p interpolation between the k-points): 16 s on 4 vCPUs (AMD EPYC)."]}}